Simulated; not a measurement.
{"formula": "CoSbS", "space_group": "P2_13", "property": "lattice thermal conductivity", "of": {"temperature_K": 300}, "method": {"name": "the phonons' Boltzmann equation with three-phonon, four-phonon and isotope scattering, and wave-like tunnelling between branches, on forces from r²SCAN", "program": "The DFT code, phono3py 4.13 and FourPhonon 1.3, with our own scripts for the force constants", "known_error": "In our test of r²SCAN near 300 K on 44 crystals that are bonded in three dimensions, it lay typically 13% above single crystals' measured values and 50% above polycrystals', and one in ten was off by a factor of 2."}, "notes": ["The conductivity is a mean over directions, for the perfect lattice as it is at 0 K, whether or not that survives to this temperature.", "The force constants were fitted to the forces in 90 randomly displaced supercells, with Born charges found by perturbation theory with r²SCAN.", "The strongest bonds set the cubic forces' share, which says little of a loosely held atom.", "The carriers' medians are weighted by the heat that each mode carries, and that of the free path needn't be the product of the other two. These medians follow whichever modes still carry the heat, so more scattering can raise them.", "Branches are counted from the lowest at each wavevector.", "The phonons' mesh has 729 wavevectors, and a listed mode's share of the heat is that of all its equivalent wavevectors together. The modes nearest Γ also stand for the longer waves that the mesh misses, so their shares, and those of the lowest frequencies, depend on the mesh.", "Tunnelling between branches is in the conductivity, and is left out of the shares of the heat and of the medians.", "The grains' walls are taken to scatter every phonon.", "The crystal is taken as perfectly ordered, and any mixing of its elements on one kind of site, as in a solid solution, would usually lower the conductivity, and greatly if their masses differ widely.", "Wavevectors q are in the reciprocal axes of the conventional cell.", "The values leave out spin–orbit coupling.", "The remaining notes are on the crystal's structure and ground state.", "A real form can lie above another if it is made at high pressure or temperature. DFT can also misrank two forms, as r²SCAN puts rutile above anatase, and hcp Co above bcc."], "caution": "The crystal's structure or ground state is in some doubt; see the notes after the results.", "structure": {"cell": {"a": 5.832}, "sites": [["Co", "4a", 0.017, 0.017, 0.017], ["Sb", "4a", 0.3734, 0.3734, 0.3734], ["S", "4a", 0.6216, 0.6216, 0.6216]], "relaxed_in": "r²SCAN", "starting_structure": "a calculated one from the Materials Project"}, "values": {"conductivity_W_per_m_K": 15, "isotopically_pure_conductivity_W_per_m_K": 15, "conductivity_in_100_nm_grains_W_per_m_K": 7.6, "frequency_below_which_heat_is_carried_in_100_nm_grains_cm-1": {"50%": 87, "90%": 137}, "percent_of_heat_by_the_lowest_three_branches_in_100_nm_grains": 75, "lattice_thermal_diffusivity_mm2_per_s": 6.5, "isochoric_heat_capacity_MJ_per_m3_K": 2.25, "heat_carriers": {"median_free_path_nm": 80, "median_speed_km_per_s": 3.1, "median_lifetime_ps": 25, "percent_of_heat_capacity_that_carries_half_the_heat": 1.4}, "frequency_below_which_heat_is_carried_cm-1": {"50%": 77, "90%": 118}, "percent_of_heat_by_frequency_cm-1": {"0 to 40": 15, "40 to 60": 20, "60 to 80": 20, "80 to 100": 24, "100 to 120": 11, "120 to 140": 4, "over 140": 5}, "percent_of_heat_by_branch": {"1": 32, "2": 28, "3": 26, "4": 5, "5": 3, "6": 1, "7 to 36": 6}, "modes_that_carry_the_most_heat": [{"branch": 3, "at": "q = (1/9, 1/9, 0)", "equivalent_wavevectors": 12, "frequency_cm-1": 51, "speed_km_per_s": 5.5, "lifetime_ps": 59, "percent_of_heat": 6.5}, {"branch": 2, "at": "q = (1/9, 0, 0)", "equivalent_wavevectors": 6, "frequency_cm-1": 21, "speed_km_per_s": 3.3, "lifetime_ps": 160, "percent_of_heat": 4.0}, {"branch": 1, "at": "q = (1/9, 0, 0)", "equivalent_wavevectors": 6, "frequency_cm-1": 21, "speed_km_per_s": 3.3, "lifetime_ps": 160, "percent_of_heat": 3.9}, {"branch": 3, "at": "q = (1/9, 0, 0)", "equivalent_wavevectors": 6, "frequency_cm-1": 39, "speed_km_per_s": 6.0, "lifetime_ps": 41, "percent_of_heat": 3.1}, {"branch": 3, "at": "q = (2/9, 1/9, 1/9)", "equivalent_wavevectors": 24, "frequency_cm-1": 85, "speed_km_per_s": 4.7, "lifetime_ps": 25, "percent_of_heat": 3.1}, {"branch": 1, "at": "q = (1/9, 1/9, 0)", "equivalent_wavevectors": 12, "frequency_cm-1": 30, "speed_km_per_s": 3.3, "lifetime_ps": 60, "percent_of_heat": 2.5}, {"branch": 2, "at": "q = (1/9, 1/9, 0)", "equivalent_wavevectors": 12, "frequency_cm-1": 35, "speed_km_per_s": 3.8, "lifetime_ps": 37, "percent_of_heat": 1.9}, {"branch": 3, "at": "q = (2/9, 1/9, 0)", "equivalent_wavevectors": 12, "frequency_cm-1": 80, "speed_km_per_s": 4.9, "lifetime_ps": 27, "percent_of_heat": 1.9}], "heat_capacity_weighted_anharmonic_linewidth_percent_of_frequency": 0.37, "cubic_forces_at_classical_thermal_displacements_percent_of_harmonic": 13, "four_phonon_percent_of_heat_carrying_phonons_scattering": 3, "tunnelling_percent_of_conductivity": 1}, "measured": ["Measured on CoSbS (Pbca): thermal conductivity 7.86 W/(m K) (polycrystal, 98% dense, 300 K, laser flash with DSC heat capacity).", "Measured on CoSbS (phase not stated): thermal conductivity 9.6 W/(m K) (298 K)."], "ground_state": {"method": "r²SCAN", "program": "dft", "energy_above_hull_meV_per_atom": 21, "magnetic_order": "none"}, "notes_on_the_results": {"notes": ["The conductivity would be 3% higher without four-phonon scattering, and 1% lower in the relaxation-time approximation.", "Our own correction for the longest sound waves, which phono3py's mesh samples poorly, gives 10% of the conductivity.", "By the fitted force constants, the lowest optical mode at Γ is 119 cm⁻¹, with 87% of its kinetic energy on Sb; and the lowest mode of the waves that double the cell, at X, is 85 cm⁻¹, moving the atoms mostly across the wavevector, with 67% of its kinetic energy on Sb and 23% on Co. A mode can be low because its atoms are heavy, so these shares needn't show which atom is held most loosely.", "A separate calculation of its harmonic spectrum, by frozen waves, found no imaginary mode at its own wavevectors.", "The remaining notes are on the crystal's structure and ground state.", "The crystal lies 21 meV per atom above another structure of this formula, a measured one (COD 9004094) in space group Pbca.", "Without spin–orbit coupling, a narrow gap in r²SCAN of a compound of Sb, Te, Hg or Tl can be too wide as well as too narrow."]}, "run_times": {"this_property": ["Drawing of randomly displaced supercells: 2 s on 4 vCPUs (AMD EPYC).", "r²SCAN single point, 68 runs: from 6 s (48 atoms, 2×2×2 k-mesh) to 29 s (60 atoms, 16 k-points) on 16 vCPUs (AMD EPYC), summing to 18 min.", "r²SCAN single point, 26 runs: from 13 s (36 atoms, 2×2×2 k-mesh) to 44 s (60 atoms, 4 k-points) on 4 vCPUs, summing to 12 min.", "r²SCAN DFPT permittivity and Born charges with their ground state (12 atoms, 108 k-points, further k-points of its own for the field's response): 21 s on 16 vCPUs (AMD EPYC).", "phono3py and FourPhonon, phonon Boltzmann transport with three-phonon scattering and randomly sampled four-phonon processes, after a fit of force constants to given forces (12 atoms, 729 three-phonon q-points): 1.9 min on 16 vCPUs (AMD EPYC).", "Together these used 6.2 vCPU-hours."]}}